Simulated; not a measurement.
{"formula": "Ca2LaIr", "space_group": "Amm2", "property": "relaxed structure and formation energy", "method": {"name": "r²SCAN+rVV10", "program": "our DFT code", "known_error": "On layered crystals in our tests, it missed measured formation enthalpies by 0.08 eV per atom and volumes by 1.9% on average. Its competing phases and elements may have used any of our builds. Put on one zero, their energies agreed within 0.13 meV per atom in nine of ten, but about one magnetic run in fifty ended in another state."}, "notes": ["A learned potential took the relaxation's first steps, and DFT finished it. No distortion of lower symmetry was looked for, except any that an order of spins or orbitals brings, so the crystal may be unstable against one.", "The values with spin–orbit coupling rest on a further run, with no atom moved. All the others leave it out. In our tests on six compounds, our DFT code and VASP differed by 0.01 eV per atom on average in the coupling's effect on the formation energy.", "The hull is built from a list of measured and predicted phases of these elements, in the same method. Most of those were relaxed by a learned potential and then loosely by DFT, which in a few left the potential's cell as it was.", "In our tests the cohesive energies of 22 transition metals missed by 0.4 eV per atom on average, and a compound carries its elements' errors in proportion.", "The states at the Fermi level are averaged over about 0.1 eV.", "A label such as Ca1 counts that element's sites, in the structure's order.", "The formation energy is relative to fcc Ca, double hcp La and fcc Ir."], "caution": "Some of these results are doubtful; see the notes after them.", "values": {"formation_energy_eV_per_atom": -0.335, "energy_above_hull_meV_per_atom": 68, "cohesive_energy_eV_per_atom": 4.4, "band_gap_eV": 0.0, "states_at_fermi_level_per_eV_per_atom": 0.49, "unenhanced_sommerfeld_coefficient_mJ_per_K2_per_mol_of_atoms": 1.15, "density_g_per_cm3": 5.19, "volume_Å3_per_atom": 32.88, "magnetic_order": "none", "formation_energy_with_spin_orbit_eV_per_atom": -0.309, "band_gap_with_spin_orbit_eV": 0.0, "states_at_fermi_level_with_spin_orbit_per_eV_per_atom": 0.49, "dimensions_of_bonding": 2, "is_polar": true, "nearest_neighbours_Å": {"La–Ir": 2.9, "Ca–Ir": 2.93}, "neighbours": {"Ca1": "2 Ir at 3.04 Å (78° apart), 2 La at 3.52 Å and 2 Ca at 3.82 Å", "Ca2": "1 Ir at 2.93 Å, 4 La at 3.81 Å and 2 Ca at 3.82 Å", "La": "4 Ir at 2.90 Å, 6 Ca (2 at 3.52 and 4 at 3.81 Å) and 2 La at 3.82 Å", "Ir": "4 La at 2.90 Å and 3 Ca (1 at 2.93 and 2 at 3.04 Å)"}, "shortest_distances_of_other_pairs_Å": {"Ir–Ir": 3.82}, "lowest_mixture_of_other_formulas": [{"formula": "Ca5Ir", "space_group": "Pnma", "share_of_atoms": 0.6, "formation_energy_eV_per_atom": -0.209, "structure_is_from": "the Materials Project"}, {"formula": "La5Ir3", "space_group": "P4/ncc", "share_of_atoms": 0.4, "formation_energy_eV_per_atom": -0.695, "structure_is_from": "the Materials Project"}], "energy_above_that_mixture_meV_per_atom": 68}, "structure": {"cell": {"a": 3.823, "b": 4.288, "c": 16.044}, "sites": [["Ca", "2a", 0, 0, 0], ["Ca", "2b", 0.5, 0, 0.3301], ["La", "2a", 0, 0, 0.6741], ["Ir", "2b", 0.5, 0, 0.1473]], "relaxed_in": "r²SCAN+rVV10", "before_relaxation": {"source": "a calculated one from the Alexandria database", "space_group": "Amm2", "cell": {"a": 3.858, "b": 4.313, "c": 16.071}, "sites": [["Ca", "2a", 0, 0, 0], ["Ca", "2b", 0.5, 0, 0.3306], ["La", "2a", 0, 0, 0.6759], ["Ir", "2b", 0.5, 0, 0.1473]]}}, "notes_on_the_results": {"notes": ["The strongest bonds, judged by their lengths, form layers, and the shortest contact between those is Ca–Ca at 3.96 Å.", "Another structure of this formula, one from OQMD in space group Cmcm, lies 61 meV per atom below the crystal. That structure has a formation energy of −0.396 eV per atom and 31.1 Å³ per atom, and is listed with 8 atoms in its primitive cell. On its own mesh of k-points, that structure's gap is zero in r²SCAN+rVV10.", "No lower state came from starting with parallel or opposed spins.", "The Ca–Ca contact of 3.96 Å isn't counted as a bond, but is at most 5% longer than the bonds in Ca metal, so the crystal's bonding may well be three-dimensional after all."]}, "run_times": {"relaxation_and_ground_state": ["The learned potential PET-MAD, first guess at the structure, which DFT may not use (4 atoms): 11 s on 4 vCPUs (AMD EPYC).", "Our DFT code, r²SCAN+rVV10 single point, 8 runs: from 6 s (4 atoms, 280 k-points, light settings) to 1.7 min (8 atoms, 140 k-points, spin-polarised, light settings) on 4 vCPUs, summing to 4.5 min.", "Our DFT code, r²SCAN+rVV10 single point, 3 runs (8 atoms, 144 k-points, spin-polarised, light settings): 34 to 47 s each on 16 vCPUs (Intel Xeon), summing to 2.1 min.", "Our DFT code, r²SCAN+rVV10 relaxation (4 atoms, 270 k-points, 5 steps): 16 s on 4 vCPUs (AMD EPYC).", "Our DFT code, r²SCAN+rVV10 relaxation (4 atoms, 1,728 k-points, 5 steps): 37 s on 16 vCPUs (Intel Xeon).", "Our DFT code, r²SCAN+rVV10 single point with band energies (4 atoms, 324 k-points, bands at 286 k-points): 8 s on 16 vCPUs (Intel Xeon).", "Our DFT code, r²SCAN+rVV10 single point with density of states (4 atoms, 1,280 k-points): 19 s on 16 vCPUs (Intel Xeon).", "Our DFT code, r²SCAN+rVV10+SOC single point with density of states (4 atoms, 1,280 k-points): 64 s on 16 vCPUs (Intel Xeon).", "Together these used 87 vCPU-minutes."]}}